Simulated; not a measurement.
{"molecule": "MoO2FCl", "what": "The cross section and rate for the ionisation of chlorofluorodioxomolybdenum by electrons, with its polarisability, in the gas", "formula": "ClFMoO2", "about": "Each species is calculated as one molecule in vacuum, in its lowest form found. Molecules are chosen to fill series, and some have never been made.", "series": ["The ions of MoO2ClX, in the gas", "The ions of MoOₙFCl, in the gas"], "method": {"structure": "The lowest form found of the neutral, a singlet, from starts that the learned potential OrbMol-v2 proposed. It was relaxed in ωB97X-D3(BJ), in PySCF.", "cross_section": "The binary-encounter-Bethe (BEB) model of Kim and Rudd (Phys. Rev. A 50, 3954), a formula with no fitted constant, on the binding and kinetic energies of Hartree–Fock orbitals from PySCF 2.15.1. Those are in def2-TZVP. The level with the largest share (82%) of the orbital that ωB97X-D3(BJ)'s ion lacks is moved to ωB97M-V's vertical ionisation energy, as is any that lies above that, and the others keep Hartree–Fock's energies, which are often too deep. The rates depend strongly on those levels, so they're rougher than the peak. It's the total over all the ions that a collision gives, but leaves out excitation followed by autoionisation. Orbitals of like energies are listed together. Atoms beyond Ne have that basis uncontracted, and SBKJC core potentials, after Huo and Kim (Chem. Phys. Lett. 319, 576). Ionisation from those cores is left out.", "on_G₀W₀'s_levels": "The same sum, on ωB97X-D3(BJ)'s orbitals in that basis, with their binding energies from PySCF's G₀W₀ (density-fitted, by analytic continuation), and with no level moved. Each estimates a band of the photoelectron spectrum, without spin–orbit coupling, though beyond about 20 eV a real band often breaks up into satellites. Levels that DFT puts deeper than 40 eV only keep DFT's energies, and are marked so. A level's make-up is Löwdin's, in the free atoms' orbitals.", "dipole_and_polarisability": "ωB97M-V without its VV10 term, in PySCF, with all electrons in x2c-TZVPPall and diffuse functions. The polarisability is the electronic part alone, from the dipole in small static fields."}, "checks_against_measurements": ["On 1 measured peak cross section of a transition metal's compound, BEB on Hartree–Fock's levels is off by 0.30 Å² (2.0%), but that is too few to judge. BEB on G₀W₀'s levels is off by 9.7%.", "The rates, and the cross sections away from the peak, aren't checked.", "On 23 measured first photoelectron bands of transition metals' compounds (mostly closed shells), G₀W₀ is off by a mean of 0.25 eV (2.6%) and at most 0.7 eV, which passes the limit of 5% that was set beforehand. Their deeper levels aren't checked.", "On 16 measured polarisabilities (of hydrides, halides, three metallocenes and OsO4), ωB97M-V is off by a mean of 0.31 Å³ (3.6%), which passes the limit of 6% that was set beforehand, as do its trends. It had no case like this one, so this counts as unchecked."], "doubts": ["Some of these results are doubtful; see the notes after them."], "vertical_ionisation_energy_eV": {"ωB97M-V": 12.25, "PBE0-D3(BJ)": 12.04, "r²SCAN-D4": 11.87, "B2GP-PLYP-D3(BJ)": 12.76, "CCSD(T)": 12.38}, "Hartree–Fock_orbitals_[binding_eV,kinetic_eV,electrons]": [[13.7, 31.8, 4], [14.4, 61.2, 2, "moved to the ionisation energy"], [14.7, 45.0, 2], [15.8, 63.3, 2], [16.2, 42.3, 2], [16.3, 60.8, 2], [17.7, 62.4, 2], [18.1, 55.8, 2], [19.2, 74.5, 4], [20.0, 77.9, 2], [30.6, 16.1, 2], [35.2, 83.3, 4], [43.2, 106.5, 2], [57.0, 50.4, 6], [88.2, 33.1, 2], [561.8, 794.6, 4], [716.4, 1013.4, 2]], "BEB_cross_section_Å²": {"15 eV": 0.317, "20 eV": 1.87, "30 eV": 4.92, "50 eV": 7.93, "70 eV": 9.02, "100 eV": 9.35, "200 eV": 8.15, "500 eV": 5.15, "1000 eV": 3.22}, "its_peak": {"eV": 98, "Å²": 9.36}, "BEB_rate_coefficient_for_Maxwellian_electrons_m³_per_s": {"kT = 2 eV": {"value": 5.1e-17, "with_the_methods'_highest_and_lowest_ionisation_energies": [4.6e-17, 5.6e-17]}, "kT = 3 eV": {"value": 6.9e-16, "with_the_methods'_highest_and_lowest_ionisation_energies": [6.5e-16, 7.3e-16]}, "kT = 5 eV": {"value": 6.7e-15, "with_the_methods'_highest_and_lowest_ionisation_energies": [6.5e-15, 6.9e-15]}, "kT = 10 eV": {"value": 4.7e-14, "with_the_methods'_highest_and_lowest_ionisation_energies": [4.6e-14, 4.7e-14]}}, "on_G₀W₀'s_levels": {"G₀W₀_levels_[binding_eV,kinetic_eV,electrons,make-up]": [[12.5, 48.6, 2, "56% O 2p, 44% Cl 3p"], [12.7, 34.4, 2, "75% Cl 3p, 22% O 2p"], [12.8, 49.2, 2, "57% O 2p, 41% Cl 3p"], [13.4, 53.3, 2, "60% O 2p, 29% Cl 3p"], [14.0, 63.3, 2, "48% O 2p, 20% F 2p"], [14.4, 73.1, 2, "43% O 2p, 41% F 2p"], [14.6, 47.4, 2, "42% Cl 3p, 25% O 2p"], [15.5, 57.6, 2, "51% O 2p, 33% Mo 4d"], [15.9, 56.0, 2, "43% O 2p, 31% Mo 4d"], [16.6, 68.4, 4, "55% F 2p, 24% Mo 4d"], [17.3, 76.0, 2, "64% F 2p, 21% Mo 4d"], [25.5, 16.4, 2, "90% Cl 3s"], [29.3, 84.8, 4, "81% O 2s"], [36.8, 108.0, 2, "90% F 2s"], [50.1, 50.0, 6, "94% Mo 4p", "DFT's"], [77.0, 33.2, 2, "96% Mo 4s", "DFT's"], [524.9, 793.8, 4, "100% O 1s", "DFT's"], [674.7, 1012.9, 2, "100% F 1s", "DFT's"]], "BEB_cross_section_Å²": {"15 eV": 0.598, "20 eV": 2.8, "30 eV": 6.26, "50 eV": 9.6, "70 eV": 10.8, "100 eV": 11.0, "200 eV": 9.46, "500 eV": 5.91, "1000 eV": 3.68}, "its_peak": {"eV": 93, "Å²": 11.0}, "BEB_rate_coefficient_for_Maxwellian_electrons_m³_per_s": {"kT = 2 eV": 8.5e-17, "kT = 3 eV": 1.1e-15, "kT = 5 eV": 9.4e-15, "kT = 10 eV": 6e-14}, "agreement": "Its first level, at 12.46 eV, is 2% above ωB97M-V's vertical ionisation energy. Its peak is 18% above that on Hartree–Fock's levels, and its rate at kT = 3 eV is 53% above theirs."}, "in_ωB97M-V": {"dipole_moment_D": 0.98, "mean_polarisability_Å³": 8.37}, "atoms_in_ωB97X-D3(BJ)_Å": "Mo 0.000 0.000 0.000; O 1.230 -0.859 -0.703; O 0.515 1.572 0.097; F -0.350 -0.656 1.685; Cl -1.821 -0.111 -1.307", "notes_on_the_results": {"doubts": ["In the reference determinant of B2GP-PLYP-D3(BJ), MoO2FCl⁺ at the neutral's structure is a mixture of spins (⟨S²⟩ is 0.97, against 0.75 for a pure doublet), which makes B2GP-PLYP-D3(BJ) less sure."]}, "run_times": ["ωB97X-D3(BJ) relaxations of a neutral species, with its vibrations, and its single points in four functionals and with spin–orbit coupling, and its ions at that structure, its Hartree–Fock orbitals and its dipole in small fields, in PySCF (5 atoms): 486 s on 4 vCPUs (Intel Xeon).", "ωB97X-D3(BJ) single points of a neutral and its cation, with the neutral's Hartree–Fock orbitals and G0W0 levels, in PySCF (5 atoms): 72 s on 4 vCPUs (Intel Xeon)."]}